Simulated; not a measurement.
{"formula": "K3B6O10Br", "space_group": "R3m", "property": "point defect", "of": {"defect": "Mn on K's site"}, "method": {"name": "r²SCAN supercell at one k-point, searched from several starting structures in PBEsol, corrected for its size, and set against HSE06's band edges", "program": "VASP 6.6.1, with our DFT code for the band edges and the permittivity, and pydefect 0.10.1 for the correction", "known_error": "Twenty-nine levels of Ti to Cu, nearly all in tetrahedral semiconductors, were 0.2 eV from measured ones on average, but both in gaps of over 3.5 eV were 0.8 too high; formation energies were 0.5 eV off for Schottky and Frenkel pairs, nearly all in halides, and a like calculation of neutral oxygen vacancies was 0.8 eV off."}, "notes": ["Charges from +4 to −4 were calculated, in a supercell of 80 atoms whose images lie 10.1 Å apart. There, at one mean-value k-point, away from Γ, VASP relaxed 53 defect structures with PBEsol, and then, with r²SCAN, the best at each charge that the defect held. A relaxation stops, often at its first step in the second functional, once it is predicted to gain under 4 meV more in the first or 8 meV in the second, and that gain is counted. One that runs out of steps may have up to 50 meV left. The size correction (after Kumagai and Oba) uses a static permittivity of 4.9 to 5.1 by axis.", "Only the nearest neighbours are listed, so longer bonds may be left out.", "The remaining notes are on the crystal's structure and ground state.", "The gap in r²SCAN is typically 20 to 30% too narrow, by our tests."], "caution": "Some of these results are doubtful; see the notes after them.", "structure": {"cell": {"a": 10.114, "c": 8.859}, "sites": [["K", "9b", 0.1527, 0.8473, 0], ["B", "9b", 0.1501, 0.8499, 0.5538], ["B", "9b", 0.2461, 0.7539, 0.3359], ["O", "3a", 0, 0, 0.6624], ["O", "9b", 0.2222, 0.7778, 0.4928], ["O", "18c", 0.1002, 0.4328, 0.2572], ["Br", "3a", 0, 0, 0.2205]], "relaxed_in": "r²SCAN", "starting_structure": "a measured one from the Crystallography Open Database"}, "values": {"stable_charges": null, "transition_levels": null, "formation_energy_with_fermi_level_at_valence_band_top_eV": null, "formation_energy_with_fermi_level_in_mid_gap_eV": null}, "ground_state": {"method": "r²SCAN", "program": "our DFT code", "energy_above_hull_meV_per_atom": 0, "magnetic_order": "none"}, "notes_on_the_results": {"notes": ["The band edges are HSE06's, by our DFT code, 6.7 eV apart. Aligned by the mean electrostatic potential, HSE06's valence-band top lies 0.49 eV below r²SCAN's, and its conduction-band bottom 0.23 eV above r²SCAN's, whose gap is 5.93 eV with the supercell's settings. Unless it is said below, a deep level stays put while those edges move, so its depth changes by that edge's shift.", "The defect's levels aren't settled, since at a charge of +4, +3 and +2 a run didn't finish or didn't settle, and at a charge of −4 the whole cell rearranged. Started from the same rearrangement, the perfect supercell gains nothing that matters in PBEsol, so the rearrangement is the defect's own, and reaches too far for this cell.", "The study goes on without counting those runs of the defect, so none of the numbers below is settled. That leaves no calculated state at a charge of +4 and +3, though one there may be stable. It may lie far lower, so any formation energy below may be far too high, and any charge beyond those that were calculated is a guess. As the Fermi level rises through the gap, the defect's charge goes from +1 to 0, then −1, then −2. (+1/0) lies 4.62 eV above the valence-band top and 2.03 eV below the conduction-band bottom. (0/−1) lies 5.34 eV above the valence-band top and 1.31 eV below the conduction-band bottom. (−1/−2) lies 6.25 eV above the valence-band top and 0.40 eV below the conduction-band bottom.", "At a charge of +1, with five unpaired electrons and 97% of the atoms' spin on one Mn, it has 4 O at 2.19 to 2.92 Å, 2 Br at 2.60 Å and 2 B at 2.90 to 2.99 Å, where K had 6 O at 2.79 to 2.85 Å, 3 B at 3.14 to 3.40 Å and 2 Br at 3.32 Å (of which 1 B is now 3.72 Å away and 2 O are now 3.30 to 3.51 Å away), and lies 0.6 Å off the site, and 2 Br atoms have moved 0.6 to 0.8 Å towards the defect's site. At a charge of 0, with four unpaired electrons and 95% of the atoms' spin on one Mn, it has 3 O at 2.11 to 2.44 Å, 3 B at 2.27 to 3.17 Å and 1 Br at 2.55 Å, where K had 6 O at 2.79 to 2.85 Å, 3 B at 3.14 to 3.40 Å and 2 Br at 3.32 Å (of which 1 B is now 4.41 Å away, 3 O are now 3.43 to 4.30 Å away and 1 Br is now 4.14 Å away), and lies 1.4 Å off the site. At a charge of −1, with five unpaired electrons and 93% of the atoms' spin on one Mn, it has 2 B at 2.29 to 2.95 Å, 3 O at 2.39 to 2.77 Å and 1 Br at 2.68 Å, where K had 6 O at 2.79 to 2.85 Å, 3 B at 3.14 to 3.40 Å and 2 Br at 3.32 Å (of which 2 B are now 3.55 to 4.03 Å away, 3 O are now 3.35 to 4.00 Å away and 1 Br is now 4.42 Å away), and lies 1.2 Å off the site. At a charge of −2, with four unpaired electrons and 88% of the atoms' spin on one Mn, it has 3 B at 2.43 to 2.99 Å, 1 Br at 2.73 Å and 2 O at 2.75 to 2.78 Å, where K had 6 O at 2.79 to 2.85 Å, 3 B at 3.14 to 3.40 Å and 2 Br at 3.32 Å (of which 2 B are now 4.00 Å away, 4 O are now 3.24 to 4.16 Å away and 1 Br is now 4.68 Å away), and lies 1.4 Å off the site.", "Formation energy, not settled: 1.12 eV with the Fermi level in mid-gap (−2.21 eV at the valence-band top and 0.70 eV at the conduction-band bottom), under the conditions of growth that favour the defect most, with chemical potentials, counted from the elements at 0 K, of −0.48 eV for Mn and −2.08 eV for K, in equilibrium with solid KBr from the Materials Project, solid K₅B₁₉O₃₁ from the Materials Project, solid MnB from the Materials Project and solid Mn₃B₇O₁₃Br from the Materials Project. Where the energy is below zero, the defect would form until it had moved the Fermi level.", "At a charge of 0 the defect can capture a hole from the valence-band top, which frees 4.62 eV. Its luminescence isn't settled, since its levels aren't, so these numbers are only for information. The atoms then move, by 11.1 amu^½ Å in mass-weighted distance, and give 2.48 eV to phonons, so the emission peaks at 2.14 eV. Of that relaxation, 0.35 eV is the correction for the cell's size, mostly for the ions' polarisation beyond it. The motion and its forces are only those within the cell. By the forces that set off that motion, the phonons' mean energy is 72 meV, and so the Huang–Rhys factor is 35. That makes the band 0.99 eV wide at half its height in the cold, and 1.06 eV at 300 K. The two states' parabolas cross 0.46 eV up, which is the classical barrier to capture without light. Any error in HSE06's gap passes into these energies.", "At a charge of +4, +3, +2 and −4 at least one starting structure didn't settle, or rearranged the whole cell, and is left out. Where Mn has a partly filled d or f shell, its levels are less sure, since r²SCAN misplaces such a shell.", "These further numbers aren't settled. Another state at a charge of −4 isn't counted, since the whole cell rearranged. If it is counted, then by r²SCAN's own states, at +2, +1, 0, −1, −2, −3 and −4, the uncounted state at a charge of −4 misses being stable by 1.92 eV."]}, "run_times": {"this_property": ["Our DFT code, r²SCAN single point (20 atoms, 54 k-points): 11 s on 4 vCPUs (AMD EPYC).", "Our DFT code, HSE06 single point (20 atoms, 3×3×3 k-mesh): 18 s on 16 vCPUs (Intel Xeon).", "Our DFT code, r²SCAN single point with band energies (20 atoms, 100 k-points, bands at 4 k-points): 15 s on 4 vCPUs (Intel Xeon).", "Our DFT code, r²SCAN DFPT Γ-point phonons, permittivity and Born charges with their ground state (20 atoms, 54 k-points, further k-points of its own for the field's response): 35 s on 16 vCPUs (AMD EPYC).", "pydefect, finite-size charge corrections, 46 runs: 2 to 4 s each on 4 vCPUs, summing to 2.0 min.", "Its runs, timed or not, include those on the perfect crystal, and any on an element, but not those behind its hull of competing phases."]}}